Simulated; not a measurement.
{"formula": "Li2PdSe2", "space_group": "Cmc2_1", "property": "relaxed structure and formation energy", "method": {"name": "r²SCAN", "program": "dft", "known_error": "On compounds other than oxides and halides in our tests, it missed measured formation enthalpies by 0.06 eV per atom and volumes by 1.6% on average. Its competing phases and elements may have used any of our builds. Put on one zero, their energies agreed within 0.13 meV per atom in nine of ten, but about one magnetic run in fifty ended in another state."}, "notes": ["The hull is built from a list of measured and predicted phases of these elements, in the same method. Most of those were relaxed by a learned potential and then loosely by DFT, which in a few left the potential's cell as it was.", "In our tests the cohesive energies of 22 transition metals missed by 0.4 eV per atom on average, and a compound carries its elements' errors in proportion.", "A label such as Li1 counts that element's sites, in the structure's order."], "caution": "Some of these results are doubtful; see the notes after them.", "structure": {"cell": {"a": 3.669, "b": 8.917, "c": 11.981}, "sites": [["Li", "4a", 0, 0.0684, 0], ["Li", "4a", 0, 0.3453, 0.2556], ["Pd", "4a", 0, 0.3613, 0.8497], ["Se", "4a", 0, 0.0559, 0.2242], ["Se", "4a", 0, 0.2199, 0.4754]], "relaxed_in": "r²SCAN", "before_relaxation": {"source": "a guess, made by putting other elements into another crystal's structure, and relaxing or resizing it with learned potentials", "space_group": "Cmc2_1", "cell": {"a": 3.67, "b": 9.485, "c": 10.601}, "sites": [["Li", "4a", 0, 0.0508, 0], ["Li", "4a", 0, 0.3258, 0.2514], ["Pd", "4a", 0, 0.3576, 0.8866], ["Se", "4a", 0, 0.0426, 0.2572], ["Se", "4a", 0, 0.2418, 0.5158]]}}, "values": {"formation_energy_eV_per_atom": -0.944, "energy_above_hull_meV_per_atom": 70, "cohesive_energy_eV_per_atom": 3.41, "band_gap_eV": 0.69, "gap_is_direct": false, "least_direct_gap_eV": 1.24, "density_g_per_cm3": 4.71, "volume_Å3_per_atom": 19.6, "magnetic_order": "none", "dimensions_of_bonding": 3, "is_polar": true, "nearest_neighbours_Å": {"Pd–Se": 2.48, "Li–Se": 2.59}, "neighbours": {"Li1": "4 Se (1 at 2.59, 2 at 2.65 and 1 at 2.69 Å) and 3 Pd at 3.17 Å [LiSe₄, with angles of 88, 94, 98 and 134°]", "Li2": "4 Se (1 at 2.61, 2 at 2.65 and 1 at 2.86 Å) and 3 Pd (2 at 2.83 and 1 at 2.85 Å) [LiSe₄, with angles of 75, 88, 114 and 133°]", "Pd": "4 Se at 2.48 Å and 6 Li (2 at 2.83, 1 at 2.85 and 3 at 3.17 Å)", "Se1": "2 Pd at 2.48 Å and 4 Li (1 at 2.61, 2 at 2.65 and 1 at 2.69 Å)", "Se2": "2 Pd at 2.48 Å and 4 Li (1 at 2.59, 2 at 2.65 and 1 at 2.86 Å)"}, "shortest_distances_of_other_pairs_Å": {"Li–Li": 3.54, "Pd–Pd": 3.67}, "lowest_mixture_of_other_formulas": [{"formula": "Li2Se", "space_group": "Fm-3m", "share_of_atoms": 0.6, "formation_energy_eV_per_atom": -1.429, "structure_is_from": "the Materials Project"}, {"formula": "PdSe", "space_group": "P4_2/m", "share_of_atoms": 0.4, "formation_energy_eV_per_atom": -0.389, "structure_is_from": "the Materials Project"}], "energy_above_that_mixture_meV_per_atom": 70}, "notes_on_the_results": {"notes": ["DFT reaches this structure both by itself and after a learned potential has taken the relaxation's first steps. No distortion of lower symmetry was looked for, except any that an order of spins or orbitals brings, so the crystal may be unstable against one.", "With a gap as narrow as this crystal's, r²SCAN can put the wrong valley lowest, as it does in Ge.", "The crystal's relaxation moved far from the starting structure.", "Through its 4 Se, Li1 shares an edge with 1 Pd, and corners with 12 Li (Li–Se–Li 80 to 134°) and 6 Pd. Through its 4 Se, Li2 shares edges with 3 Pd, and corners with 12 Li (Li–Se–Li 80 to 133°) and 2 Pd. Through its 4 Se, Pd shares edges with 4 Li and 2 Pd, and corners with 8 Li.", "The formation energy is relative to bcc Li, fcc Pd (ferromagnetic in r²SCAN, unlike the real metal; the moments lower that metal by about 10 meV per Pd atom) and trigonal Se.", "Another structure of this formula, one built by analogy with a form of Na₂PdSe₂, in space group Cmc2_1 too, lies 4 meV per atom above the crystal, which counts as a tie, and its volume is about 5% smaller.", "No moments survive from a start with parallel spins.", "The band gap is indirect, from the zone-boundary point k = (0, 1, 0) to a point near k = (0.25, 0, 0). The least direct gap lies at a point near k = (0.23, 0, 0). Here k is in the reciprocal axes of the conventional cell.", "At its size, the gap in r²SCAN is typically 20 to 40% too narrow, by our tests, and can be under half the real one."]}, "run_times": {"relaxation_and_ground_state": ["The learned potential PET-MAD, first guess at the structure, which DFT may not use (10 atoms): 16 s on 4 vCPUs (AMD EPYC).", "r²SCAN single point, 5 runs (10 atoms): from 21 s (48 k-points, spin-polarised) to 37 s (240 k-points) on 4 vCPUs (Intel Xeon), summing to 2.3 min.", "r²SCAN relaxation, 3 runs (10 atoms): from 17 s (48 k-points, 2 steps) to 57 s (96 k-points, 7 steps) on 4 vCPUs (Intel Xeon), summing to 2.1 min.", "r²SCAN single point with band energies (10 atoms, 120 k-points, bands at 151 k-points): 31 s on 16 vCPUs (Intel Xeon).", "r²SCAN single point with band energies (10 atoms, 120 k-points, bands at 12 k-points): 36 s on 4 vCPUs (Intel Xeon).", "Together these used 30 vCPU-minutes."]}}